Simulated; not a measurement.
{"formula": "Cu2ZnSnS4", "space_group": "I-4", "property": "relaxed structure and ground state", "method": {"name": "RPBE", "program": "dft", "in_general": "The crystal is relaxed with density functional theory in a plane-wave PAW code, using RPBE, a GGA functional, with spin. DFT starts from a learned potential's guess (PET-MAD or PET-OMat) where that lies near the starting structure, and from the starting structure too where the guess goes far. A few collinear magnetic orders are tried wherever a moment survives, and the relaxation keeps the starting symmetry unless such an order lowers it. All this is at 0 K, for perfectly ordered crystals, without zero-point energy, spin–orbit coupling, a Hubbard U or long-range dispersion forces."}, "values": {"volume_Å3_per_atom": 21.22, "density_g_per_cm3": 4.3, "formation_energy_eV_per_atom": -0.414, "band_gap_eV": 0.0, "magnetic_order": "none"}, "structure": {"cell": {"a": 5.54, "c": 11.066}, "sites": [["Cu", "2a", 0, 0, 0], ["Cu", "2c", 0, 0.5, 0.25], ["Zn", "2b", 0, 0, 0.5], ["Sn", "2d", 0, 0.5, 0.75], ["S", "8g", 0.2429, 0.2642, 0.3789]], "relaxed_in": "RPBE", "starting_structure": "a measured one from the Crystallography Open Database", "before_relaxation": {"space_group": "I-4", "cell": {"a": 5.434, "c": 10.85}, "sites": [["Cu", "2a", 0, 0, 0], ["Cu", "2c", 0, 0.5, 0.25], ["Zn", "2b", 0, 0, 0.5], ["Sn", "2d", 0, 0.5, 0.75], ["S", "8g", 0.2434, 0.2562, 0.3782]]}}, "measured": ["Measured at 293 K: a = 5.434 Å and c = 10.850 Å (Choubrac et al., Inorganic Chemistry, 2012; COD 4328658). The relaxed volume is 6.0% larger. In the measured cell, the relaxed fractional coordinates put every atom within 0.05 Å of its measured place."], "notes_on_the_results": {"notes": ["Relaxed Cu₂ZnSnS₄: space group I-4, 8 atoms in the primitive cell, 21.22 Å³ per atom, 4.30 g/cm³", "Neighbours: Cu1 has 4 S at 2.35 Å [CuS₄ tetrahedron]. Cu2 has 4 S at 2.36 Å [CuS₄ tetrahedron, angles 105 to 111°]. Zn has 4 S at 2.40 Å [ZnS₄ tetrahedron]. Sn has 4 S at 2.49 Å [SnS₄ tetrahedron]. S has 2 Cu at 2.35 and 2.36 Å, 1 Zn at 2.40 Å and 1 Sn at 2.49 Å. The shortest Cu–Cu distance is 3.91 Å, Cu–Zn 3.91 Å, Cu–Sn 3.91 Å and Zn–Sn 3.91 Å.", "Formation energy: −0.414 eV per atom, from fcc Cu (space group Fm-3m), hcp Zn (space group P6_3/mmc), grey Sn (space group Fd-3m) and orthorhombic S₈ (space group Fddd).", "Magnetism: no moments. No lower state came from starting with parallel spins.", "Band gap (RPBE): none, or under 0.05 eV, as the valence and conduction bands touch or nearly do. The density of states at the Fermi level, averaged over about 0.1 eV, is under 0.02 per eV per atom."]}, "run_times": {"this_calculation": ["RPBE single point, 5 runs (8 atoms): from 9 s (200 k-points, spin-polarised, light settings) to 21 s (600 k-points) on 4 vCPUs (AMD EPYC), summing to 66 s.", "RPBE relaxation, 2 runs (8 atoms): 14 s (128 k-points, 5 steps) and 16 s (245 k-points, 3 steps) on 4 vCPUs (AMD EPYC).", "RPBE single point with band energies, 2 runs (8 atoms, 245 k-points): 12 s (bands at 3 k-points) and 58 s (bands at 168 k-points) on 4 vCPUs (AMD EPYC).", "RPBE single point with band energies (8 atoms, 245 k-points, bands at 658 k-points): 17 s on 16 vCPUs (AMD EPYC).", "Together these used 16 vCPU-minutes."]}}